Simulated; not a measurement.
{"formula": "LiI", "space_group": "Fm-3m", "property": "a first look at the mean thermal expansion and, from orthorhombic up, each axis's", "method": {"name": "quasi-harmonic phonons in a learned potential, starting from the crystal as relaxed in r²SCAN+rVV10", "program": "the learned potential PET-OMat", "settings": {"potential": "PET-OMat"}, "run_in": "PET-OMat", "in_general": "The potential, not DFT, relaxes the crystal, whose phonons are calculated with it pulled and pushed. Grüneisen's relation gives the expansion, at the volume of 0 K. A potential's phonons can change erratically with strain. Which axis expands most is often wrong. The potential gives the forces and stresses. Our own scripts relax the crystal and take its compliance and force constants by finite differences, phonopy interpolates those, and the scripts sum over the modes."}, "structure": {"cell": {"a": 5.964}, "sites": [["Li", "4a", 0, 0, 0], ["I", "4b", 0.5, 0.5, 0.5]], "relaxed_in": "r²SCAN+rVV10", "starting_structure": "a measured one from the Crystallography Open Database"}, "values": {"mean_linear_thermal_expansion_at_300_K_by_a_learned_potential_in_10⁻⁶/K": null, "mean_linear_thermal_expansion_from_300_to_1000_K_by_a_learned_potential_in_10⁻⁶/K": null, "mean_Grüneisen_parameter_at_300_K_by_a_learned_potential": null, "thermal_pressure_coefficient_at_300_K_by_a_learned_potential_in_MPa/K": null, "Reuss_bulk_modulus_at_300_K_by_a_learned_potential_in_GPa": null, "heat_capacity_at_constant_pressure_at_300_K_by_a_learned_potential_in_J/(K·mol_of_atoms)": null, "thermal_expansion_along_a_at_300_K_by_a_learned_potential_in_10⁻⁶/K": null, "thermal_expansion_along_b_at_300_K_by_a_learned_potential_in_10⁻⁶/K": null, "thermal_expansion_along_c_at_300_K_by_a_learned_potential_in_10⁻⁶/K": null}, "notes_on_the_results": {"notes": ["Thermal expansion, quasi-harmonic to first order, in the learned potential PET-OMat, which learned PBE. The potential itself relaxed the crystal, to 27.23 Å³ per atom, and every value here is for that structure, which DFT didn't relax. The expansion isn't settled, since some modes change so steeply with strain that the approximation fails by 300 K, as it does near a soft mode or in a very anharmonic crystal. Taken at face value it gives a mean linear coefficient of 68.3 × 10⁻⁶/K. The numbers that follow may be far off, and aren't counted as results. The phonons are on a dense mesh, with the crystal pulled and pushed a little. It leaves out electrons, spins, defects, melting and other changes of phase, and any anharmonicity beyond the modes' shift with strain.", "At 300 K the mean linear coefficient is 68.3 × 10⁻⁶/K. The mean coefficient is 55.3 at 100 K and 65.9 at 200 K. By 400 K its mean length has changed by over 1.7%, beyond which this first-order theory isn't trusted. At face value, and if the crystal stays solid, it gives an average of 69.7 from 300 to 1000 K, which isn't counted as a result. The modes and the stiffness are kept as at 0 K, so a real crystal's coefficient usually rises further when hot.", "At 300 K the coefficient is the mean Grüneisen parameter, 2.62, times the heat capacity, 1.45 J/(K cm³), over three times the bulk modulus, 18.5 GPa by Reuss's bound, all at the volume that zero-point motion gives at 0 K. The first two multiply to the thermal pressure coefficient, by which the pressure rises at fixed volume: 3.80 MPa/K.", "The lower half of the modes, at 57 cm⁻¹ on average and with 99% of their kinetic energy on I, have a Grüneisen parameter of 1.91, and add 25.6 × 10⁻⁶/K to the mean coefficient. For the upper half (166 cm⁻¹, 99% on Li) those are 3.36 and 42.7.", "Zero-point motion changes the static crystal's volume by +1.70%, and warming to 300 K by a further +4.91%. That takes the bulk modulus from the static crystal's 19.7 GPa to 15.3. The heat capacity at 300 K is 24.2 J/(K·mol of atoms) at constant volume, and 28.1 at constant pressure."]}, "run_times": {"this_calculation": ["The learned potential PET-OMat, relaxation (2 atoms): 9 s on 4 vCPUs (AMD EPYC).", "The learned potential PET-OMat, relaxation, and quasi-harmonic phonons in supercells (2-atom unit cell): 22 s on 4 vCPUs (AMD EPYC).", "Together these used 2.1 vCPU-minutes."]}}